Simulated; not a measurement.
{"series": "Loss of SiH3 from MH2(SiH3) as a radical, in the gas", "what_changes": "the central atom, M", "about": "These values are gathered from the members' own records, and the series may have further members that aren't given here. A pair of members is compared in the methods that have both. The methods disagree on it if two put it in opposite orders, each by more than any stated margin, and it's otherwise too close to tell if one is within that margin. Signs are counted likewise. A percentage is null where the mean size is within the margin. Agreement between methods doesn't show that they're right.", "quantities": [{"quantity": "the reaction's enthalpy at 298 K, in kJ/mol", "methods_and_checks": ["Single points, in Gaussian bases, on PBE0-D3(BJ) structures, with shared vibrational and spin–orbit terms. CCSD(T) is in a triple-zeta basis, with MP2's correction to quadruple zeta. A member may never have been made. The check that follows covers only the members that are marked as within it. On 36 measured main-group bond enthalpies (nearly all to H, halogens or alkyls, and none of them to Ga or In), ωB97M-V is off by a mean of 10 kJ/mol (3.1%), and passes the marks that were set beforehand."], "members": [{"member": "BH2(SiH3)", "ωB97M-V": 366.3, "PBE0-D3(BJ)": 350.3, "r²SCAN-D4": 335.5, "ωB97M(2)": 360.1, "CCSD(T)": 355.7}, {"member": "AlH2(SiH3)", "ωB97M-V": 296.7, "PBE0-D3(BJ)": 281.4, "r²SCAN-D4": 270.0, "ωB97M(2)": 291.6, "CCSD(T)": 290.7}, {"member": "GaH2(SiH3)", "ωB97M-V": 288.1, "PBE0-D3(BJ)": 280.1, "r²SCAN-D4": 270.5, "ωB97M(2)": 289.8, "CCSD(T)": 289.8}, {"member": "InH2(SiH3)", "ωB97M-V": 266.2, "PBE0-D3(BJ)": 255.3, "r²SCAN-D4": 242.7, "ωB97M(2)": 264.5, "CCSD(T)": 261.0}, {"member": "PH2(SiH3)", "note": "It's within the check.", "ωB97M-V": 303.1, "PBE0-D3(BJ)": 292.3, "r²SCAN-D4": 279.9, "ωB97M(2)": 301.0, "CCSD(T)": 293.1}, {"member": "AsH2(SiH3)", "note": "It's within the check.", "ωB97M-V": 271.5, "PBE0-D3(BJ)": 268.7, "r²SCAN-D4": 258.1, "ωB97M(2)": 276.6, "CCSD(T)": 270.5}, {"member": "SbH2(SiH3)", "note": "It's within the check.", "ωB97M-V": 242.8, "PBE0-D3(BJ)": 241.1, "r²SCAN-D4": 228.3, "ωB97M(2)": 246.7, "CCSD(T)": 240.7}, {"member": "BiH2(SiH3)", "ωB97M-V": 218.0, "PBE0-D3(BJ)": 216.9, "r²SCAN-D4": 203.5, "ωB97M(2)": 220.7, "CCSD(T)": 215.9}], "agreement": {"margin": 4.0, "all methods": {"on_each_member's_sign": {"agree": 8, "disagree": 0}, "on_each_pair's_order": {"agree": 25, "disagree": 0, "too_close_to_tell": 3}}, "PBE0-D3(BJ) against ωB97M-V": {"on_each_member's_sign": {"agree": 8, "disagree": 0}, "on_each_pair's_order": {"agree": 27, "disagree": 0, "too_close_to_tell": 1}, "mean_difference": -8.33, "mean_absolute_difference_as_percent_of_the_mean_size": 3.0, "mean_absolute_difference_in_changes_between_members_as_percent_of_their_mean_size": 13.8}, "r²SCAN-D4 against ωB97M-V": {"on_each_member's_sign": {"agree": 8, "disagree": 0}, "on_each_pair's_order": {"agree": 27, "disagree": 0, "too_close_to_tell": 1}, "mean_difference": -20.5, "mean_absolute_difference_as_percent_of_the_mean_size": 7.3, "mean_absolute_difference_in_changes_between_members_as_percent_of_their_mean_size": 14.9}, "ωB97M(2) against ωB97M-V": {"on_each_member's_sign": {"agree": 8, "disagree": 0}, "on_each_pair's_order": {"agree": 27, "disagree": 0, "too_close_to_tell": 1}, "mean_difference": -0.212, "mean_absolute_difference_as_percent_of_the_mean_size": 1.3, "mean_absolute_difference_in_changes_between_members_as_percent_of_their_mean_size": 9.8}, "CCSD(T) against ωB97M-V": {"on_each_member's_sign": {"agree": 8, "disagree": 0}, "on_each_pair's_order": {"agree": 25, "disagree": 0, "too_close_to_tell": 3}, "mean_difference": -4.41, "mean_absolute_difference_as_percent_of_the_mean_size": 1.7, "mean_absolute_difference_in_changes_between_members_as_percent_of_their_mean_size": 10.1}}}, {"quantity": "the length of the bond that breaks, in Å", "methods_and_checks": ["Relaxed in PBE0-D3(BJ), in the DFT code. On 33 measured gas-phase bond lengths, PBE0-D3(BJ) is off by a mean of 0.009 Å (0.5%), and passes the marks that were set beforehand."], "members": [{"member": "BH2(SiH3)", "PBE0-D3(BJ)": 2.008}, {"member": "AlH2(SiH3)", "PBE0-D3(BJ)": 2.456}, {"member": "GaH2(SiH3)", "PBE0-D3(BJ)": 2.401}, {"member": "InH2(SiH3)", "PBE0-D3(BJ)": 2.576}, {"member": "PH2(SiH3)", "PBE0-D3(BJ)": 2.255}, {"member": "AsH2(SiH3)", "PBE0-D3(BJ)": 2.365}, {"member": "SbH2(SiH3)", "PBE0-D3(BJ)": 2.574}, {"member": "BiH2(SiH3)", "PBE0-D3(BJ)": 2.657}]}]}